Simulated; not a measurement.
{"series": "Scattering at the faces of RhSi (MnP type), flat and bare", "what_changes": "the face", "about": "These values are gathered from the members' own records, and the series may have further members that aren't given here. A pair of members is compared in the methods that have both. The methods disagree on it if two put it in opposite orders, each by more than any stated margin, and it's otherwise too close to tell if one is within that margin. Signs are counted likewise. A percentage is null where the mean size is within the margin. Agreement between methods doesn't show that they're right.", "quantities": [{"quantity": "drift_lost", "methods_and_checks": ["Plane-wave PAW DFT in the DFT code gave the probabilities with which the face reflects each Bloch state at the Fermi level of a half-infinite crystal into each other one. Boltzmann's equation then gave what that costs a current along the face, with the crystal's own band velocities and one mean free path for all states. Nothing is fitted. Each face is flat, and was relaxed in r²SCAN in its smallest repeat. All methods share those structures. Faces and their endings were chosen by their geometry, and not by their energies. drift_lost is 0 for a face that keeps every electron's velocity along it, and 1 for a diffuse one, and it passes 1 where electrons are turned back. One minus it is the specularity that gives a thick film the same resistivity under Fuchs' boundary condition on this crystal's own Fermi surface. That isn't the one that the free-electron formula would fit, nor the share that keeps its wavevector. The added resistivity times the thickness is for one such face on a film that is much thicker than the mean free path, and doesn't depend on that path. Both are means over the current's directions in the face, unless one is named. A point defect's cross-section is the rise in drift_lost over the flat bare face's, times the area for each defect. The atoms are frozen. Left out are roughness on scales beyond the cell, any conduction by surface states or by a covering layer itself, collisions while an electron lingers at the face, and a thin film's own quantised bands. This method missed its lab check. The main method differed from 14 measured rises in resistivity of thin single-crystal films, of 6 elemental metals, by a factor of 1.8 on average (all too low), with a guessed roughness or cover and the other face diffuse. In the one magnet it was over fourfold too low. It differed from 12 measured effects of covering or roughening a face by a factor of 2.0 on average, and on differences between one metal's covers did hardly better than predicting none. Nearly all of those measurements are from one laboratory. No compound has a firm check. Earlier calculations of scattering at faces missed too. For adsorbates in eight small cells, a cutoff of 570 eV, a thicker slab and a denser self-consistent mesh each moved drift_lost by at most 1.5%, four times the summed k-points by at most 3% (but one bare face's by 7%), and a deeper and finer relaxation by at most 6%. Cells 1.5 times as wide moved it by at most 3% for four rough faces and by +13% for an oxidised one, and raised four lone adsorbates' cross-sections by 0 to 23%. A smearing of 0.2 eV can itself change a face's reflections. Quantum wave packets, in tight-binding models fitted to DFT, were run on wide unrelaxed films 4 to 10 nm thick, with a lifetime of 15 fs. Their rise over the bulk's resistivity was the following multiple of this model's for the same finite film: 1.07 to 1.4 for rough Cu(111) and Cu(100), 1.4 to 1.6 for rough Rh(111), 1.6 to 2.4 for rough Mo(100), 0.8 to 0.9 for flat Cu(111), 1.2 to 1.3 for flat Rh(111), and 1.6 to 1.9 for flat Mo(100). On flat Cu(100) they gave a rise of 2 to 4%, where this model gives under 0.5%."], "members": [{"member": "RhSi(001), ending in Si that lies 0.73 Å above the next layer, of Si", "note": "Its values are averaged over the thermal window at 300 K, and aren't the Fermi level's alone. With one lifetime in place of one path, its drift_lost in r²SCAN is 0.32.", "r²SCAN": 0.294, "PBEsol": 0.336, "LAK": 0.288}, {"member": "RhSi(001), ending in Si that lies 0.93 Å above the next layer, of Rh", "r²SCAN": 0.241, "PBEsol": 0.266, "LAK": 0.253}, {"member": "RhSi(100), ending in Si that lies 0.73 Å above the next layer, of Si", "r²SCAN": 0.673, "PBEsol": 0.766, "LAK": 0.644}, {"member": "RhSi(100), ending in Si that lies 1.01 Å above the next layer, of Rh", "note": "Its values are averaged over the thermal window at 300 K, and aren't the Fermi level's alone. With one lifetime in place of one path, its drift_lost in r²SCAN is 0.22.", "r²SCAN": 0.229, "PBEsol": 0.164, "LAK": 0.273}, {"member": "RhSi(010)", "r²SCAN": 0.697, "PBEsol": 0.713, "LAK": 0.702}], "agreement": {"margin": 0.02, "all methods": {"on_each_member's_sign": {"agree": 5, "disagree": 0}, "on_each_pair's_order": {"agree": 7, "disagree": 1, "too_close_to_tell": 2}}, "PBEsol against r²SCAN": {"on_each_member's_sign": {"agree": 5, "disagree": 0}, "on_each_pair's_order": {"agree": 8, "disagree": 1, "too_close_to_tell": 1}, "mean_difference": 0.0222, "mean_absolute_difference_as_percent_of_the_mean_size": 11.3, "mean_absolute_difference_in_changes_between_members_as_percent_of_their_mean_size": 25.0}, "LAK against r²SCAN": {"on_each_member's_sign": {"agree": 5, "disagree": 0}, "on_each_pair's_order": {"agree": 8, "disagree": 0, "too_close_to_tell": 2}, "mean_difference": 0.0052, "mean_absolute_difference_as_percent_of_the_mean_size": 4.5, "mean_absolute_difference_in_changes_between_members_as_percent_of_their_mean_size": 12.0}}}, {"quantity": "one face's added resistivity times the film's thickness, in µΩ cm nm", "methods_and_checks": ["Plane-wave PAW DFT in the DFT code gave the probabilities with which the face reflects each Bloch state at the Fermi level of a half-infinite crystal into each other one. Boltzmann's equation then gave what that costs a current along the face, with the crystal's own band velocities and one mean free path for all states. Nothing is fitted. Each face is flat, and was relaxed in r²SCAN in its smallest repeat. All methods share those structures. Faces and their endings were chosen by their geometry, and not by their energies. drift_lost is 0 for a face that keeps every electron's velocity along it, and 1 for a diffuse one, and it passes 1 where electrons are turned back. One minus it is the specularity that gives a thick film the same resistivity under Fuchs' boundary condition on this crystal's own Fermi surface. That isn't the one that the free-electron formula would fit, nor the share that keeps its wavevector. The added resistivity times the thickness is for one such face on a film that is much thicker than the mean free path, and doesn't depend on that path. Both are means over the current's directions in the face, unless one is named. A point defect's cross-section is the rise in drift_lost over the flat bare face's, times the area for each defect. The atoms are frozen. Left out are roughness on scales beyond the cell, any conduction by surface states or by a covering layer itself, collisions while an electron lingers at the face, and a thin film's own quantised bands. This method missed its lab check. The main method differed from 14 measured rises in resistivity of thin single-crystal films, of 6 elemental metals, by a factor of 1.8 on average (all too low), with a guessed roughness or cover and the other face diffuse. In the one magnet it was over fourfold too low. It differed from 12 measured effects of covering or roughening a face by a factor of 2.0 on average, and on differences between one metal's covers did hardly better than predicting none. Nearly all of those measurements are from one laboratory. No compound has a firm check. Earlier calculations of scattering at faces missed too. For adsorbates in eight small cells, a cutoff of 570 eV, a thicker slab and a denser self-consistent mesh each moved drift_lost by at most 1.5%, four times the summed k-points by at most 3% (but one bare face's by 7%), and a deeper and finer relaxation by at most 6%. Cells 1.5 times as wide moved it by at most 3% for four rough faces and by +13% for an oxidised one, and raised four lone adsorbates' cross-sections by 0 to 23%. A smearing of 0.2 eV can itself change a face's reflections. Quantum wave packets, in tight-binding models fitted to DFT, were run on wide unrelaxed films 4 to 10 nm thick, with a lifetime of 15 fs. Their rise over the bulk's resistivity was the following multiple of this model's for the same finite film: 1.07 to 1.4 for rough Cu(111) and Cu(100), 1.4 to 1.6 for rough Rh(111), 1.6 to 2.4 for rough Mo(100), 0.8 to 0.9 for flat Cu(111), 1.2 to 1.3 for flat Rh(111), and 1.6 to 1.9 for flat Mo(100). On flat Cu(100) they gave a rise of 2 to 4%, where this model gives under 0.5%."], "members": [{"member": "RhSi(001), ending in Si that lies 0.73 Å above the next layer, of Si", "note": "Its values are averaged over the thermal window at 300 K, and aren't the Fermi level's alone. With one lifetime in place of one path, its drift_lost in r²SCAN is 0.32.", "r²SCAN": 41.33, "PBEsol": 45.43, "LAK": 40.96}, {"member": "RhSi(001), ending in Si that lies 0.93 Å above the next layer, of Rh", "r²SCAN": 33.83, "PBEsol": 35.98, "LAK": 36.01}, {"member": "RhSi(100), ending in Si that lies 0.73 Å above the next layer, of Si", "r²SCAN": 16.33, "PBEsol": 19.11, "LAK": 15.73}, {"member": "RhSi(100), ending in Si that lies 1.01 Å above the next layer, of Rh", "note": "Its values are averaged over the thermal window at 300 K, and aren't the Fermi level's alone. With one lifetime in place of one path, its drift_lost in r²SCAN is 0.22.", "r²SCAN": 5.57, "PBEsol": 4.1, "LAK": 6.66}, {"member": "RhSi(010)", "r²SCAN": 138.72, "PBEsol": 136.61, "LAK": 142.43}], "agreement": {"margin": 0.3, "all methods": {"on_each_member's_sign": {"agree": 5, "disagree": 0}, "on_each_pair's_order": {"agree": 10, "disagree": 0}}, "PBEsol against r²SCAN": {"on_each_member's_sign": {"agree": 5, "disagree": 0}, "on_each_pair's_order": {"agree": 10, "disagree": 0}, "mean_difference": 1.09, "mean_absolute_difference_as_percent_of_the_mean_size": 5.3, "mean_absolute_difference_in_changes_between_members_as_percent_of_their_mean_size": 5.7}, "LAK against r²SCAN": {"on_each_member's_sign": {"agree": 5, "disagree": 0}, "on_each_pair's_order": {"agree": 10, "disagree": 0}, "mean_difference": 1.2, "mean_absolute_difference_as_percent_of_the_mean_size": 3.4, "mean_absolute_difference_in_changes_between_members_as_percent_of_their_mean_size": 3.8}}}]}